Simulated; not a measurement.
{"material": "amorphous In₇₄Ga₁₄Zn₁₂ oxide", "family": "amorphous oxide semiconductors", "design": {"base": "In", "second": "Zn", "second_percent": 12, "third": "Ga", "third_percent": 14, "fourth": null, "fourth_percent": 0}, "nominal_atomic_percent": {"Ga": 5.74, "In": 30.33, "O": 59.02, "Zn": 4.92}, "method": "One cell of this glass, which learned potentials quenched from the melt and DFT then relaxed. One cell's values scatter about the glass's. Springs kept the hot anions from pairing. So fast a quench leaves more disorder than a real glass has, and the composition may really crystallise or unmix. VASP then calculated the cells in r²SCAN+rVV10 at one k-point, without spin. A cell counts as relaxed if no force is over 0.15 eV/Å. A learned potential proposes how the ions follow a strain or a field, and directions in which it slides are pinned. That can leave one cell's modulus a fifth too high. The moduli are Voigt's averages, an upper bound. Neighbours are counted within 1.32 times the cation's usual distance to its three nearest anions, and their means are over the cations. The mean bond length averages each kind of bond's median. The formation energy is from the elements' crystals and molecules, whose runs had their own cutoff and k-meshes, with no correction. The electrons' responses are plain r²SCAN's. The spectrum is of independent electrons on a finer mesh, with the empty bands raised by HSE06's shift. Tauc's line is fitted where α is 30,000 to 200,000 per cm, and no gap is given where it ends well below the cells' lowest transitions. The index is at 633 nm, from ε∞ in a finite field, with that spectrum's dispersion.", "check_against_measurements": {"summary": "Against measurements on dense films and bulk glasses of oxides and oxynitrides, this method's mean error, and its root-mean-square error in a change, were: density 1% low and 5% (45 cases); Young's modulus 18% low and 21% (29 cases); index 1% high and 3% (34 cases); dielectric constant κ 3% low and 37% (76 cases); Tauc gap 13% low and 23% (31 cases, and 1 with no value). Over amorphous materials of all sorts, they were 1% high and 2% for 50 bond lengths, and 1% high and 13% for 53 coordination numbers. No formation energy or thermal conductivity was compared.", "properties": {"density": {"bar": "met", "least_change_taken_as_resolved": "12%"}, "Young's modulus": {"bar": "missed, with an error in a change of 21% (23% among films), against a bar of 11% and 64% for predicting no change", "least_change_taken_as_resolved": "26%"}, "refractive index": {"bar": "missed, with an error in a change of 4.1% among films, against a bar of 3.5% and 19% for predicting no change", "least_change_taken_as_resolved": "7%"}, "dielectric constant κ": {"bar": "missed, with an error in a change of 37% (45% among films), against a bar of 15% and 90% for predicting no change", "least_change_taken_as_resolved": "57%"}, "mean bond length": {"bar": "missed, with an error in a change of 2.7% among films, against a bar of 2% and 22% for predicting no change", "least_change_taken_as_resolved": "4%"}, "mean coordination number": {"bar": "missed, with an error in a change of 13% (15% among films), against a bar of 10% and 69% for predicting no change", "least_change_taken_as_resolved": "17%"}}}, "atoms_in_the_cell": {"Ga": 5, "In": 31, "O": 59, "Zn": 5}, "density_g_per_cm3": 6.503, "youngs_modulus_gpa": 101.867, "mean_coordination": 5.171, "mean_bond_length_angstrom": 2.109, "formation_energy_ev_per_atom": -1.766, "bulk_modulus_gpa": 96.492, "shear_modulus_gpa": 38.468, "failures": [], "structure_from_the_learned_potential": {"cubic_cell_side_angstrom": 11.002, "positions_angstrom": {"Ga": [[2.222, 8.098, 3.253], [9.371, 4.604, 3.273], [4.584, 7.263, 5.34], [1.842, 5.636, 9.995], [0.326, 1.329, 6.432]], "In": [[10.151, 3.559, 0.035], [3.262, 1.093, 6.669], [9.654, 0.408, 0.874], [7.066, 3.445, 0.861], [6.122, 2.744, 6.419], [3.048, 4.126, 4.437], [1.218, 3.75, 7.708], [8.214, 9.025, 9.777], [8.224, 9.318, 2.903], [0.49, 6.256, 5.245], [8.127, 1.747, 3.609], [8.529, 6.7, 1.355], [4.716, 3.402, 9.489], [5.583, 9.402, 8.057], [8.073, 7.4, 6.111], [3.547, 8.735, 10.153], [8.077, 1.787, 9.191], [4.241, 5.955, 1.008], [10.22, 6.637, 8.667], [0.622, 2.075, 3.11], [5.991, 0.373, 0.677], [7.124, 5.735, 9.248], [4.521, 1.47, 3.363], [0.391, 0.004, 9.211], [10.939, 9.824, 4.083], [0.497, 8.482, 0.701], [6.168, 4.919, 3.924], [3.984, 5.992, 7.764], [8.976, 4.098, 6.322], [5.211, 8.929, 2.433], [8.595, 10.343, 6.694]], "O": [[7.787, 10.274, 0.64], [5.689, 4.844, 10.918], [6.349, 2.006, 10.395], [4.216, 7.989, 0.981], [8.818, 2.328, 1.411], [7.537, 0.88, 5.479], [3.566, 2.024, 10.628], [4.209, 10.922, 1.844], [2.758, 2.487, 2.899], [3.461, 5.796, 5.704], [6.476, 7.852, 9.206], [4.931, 3.194, 4.74], [0.671, 0.866, 1.359], [9.441, 5.731, 4.824], [8.274, 4.035, 10.178], [10.005, 1.546, 9.998], [1.075, 8.123, 4.723], [4.444, 7.875, 7.052], [2.203, 2.834, 5.98], [9.102, 8.997, 4.915], [5.655, 4.729, 8.043], [7.644, 4.867, 2.411], [6.333, 6.628, 5.116], [1.933, 9.996, 10.539], [10.485, 10.897, 7.253], [10.206, 9.771, 10.463], [6.98, 7.713, 2.298], [7.795, 2.875, 7.547], [7.612, 10.759, 8.577], [10.522, 2.908, 6.865], [0.579, 5.803, 7.216], [9.43, 0.074, 3.028], [3.933, 8.257, 3.935], [10.061, 5.321, 1.697], [1.184, 4.887, 3.893], [9.836, 8.285, 2.002], [3.41, 6.772, 9.658], [6.448, 10.338, 3.272], [8.499, 5.784, 7.52], [6.784, 9.205, 6.338], [0.716, 7.165, 10.057], [7.501, 3.625, 4.899], [9.884, 2.972, 3.926], [4.773, 1.997, 7.848], [9.177, 8.359, 7.804], [2.593, 4.84, 0.5], [1.751, 7.068, 1.824], [2.881, 4.44, 8.737], [6.299, 1.967, 2.317], [0.283, 4.561, 9.551], [0.715, 0.67, 4.761], [3.684, 10.411, 7.952], [1.528, 1.351, 8.006], [4.369, 0.364, 5.097], [4.388, 5.247, 2.947], [8.702, 6.905, 10.303], [0.681, 3.404, 1.424], [1.433, 9.614, 2.518], [5.074, 10.194, 10.142]], "Zn": [[1.071, 5.276, 1.957], [3.838, 0.607, 9.426], [2.329, 10.935, 1.317], [2.434, 2.865, 0.864], [6.092, 10.556, 5.159]]}}, "structure_relaxed_by_dft": {"cubic_cell_side_angstrom": 10.976, "positions_angstrom": {"Ga": [[2.204, 8.043, 3.182], [9.328, 4.562, 3.314], [4.559, 7.243, 5.294], [1.975, 5.648, 10.016], [0.398, 1.443, 6.35]], "In": [[10.166, 3.612, 0.063], [3.271, 1.105, 6.709], [9.588, 0.432, 0.876], [7.068, 3.432, 0.883], [6.21, 2.358, 6.201], [3.061, 4.091, 4.426], [1.225, 3.77, 7.756], [8.237, 9.025, 9.772], [8.068, 9.268, 2.83], [0.519, 6.238, 5.216], [8.146, 1.716, 3.559], [8.423, 6.592, 1.344], [4.83, 3.35, 9.378], [5.496, 9.318, 8.126], [8.088, 7.376, 6.122], [3.229, 8.648, 10.143], [8.117, 1.828, 9.118], [4.381, 5.989, 1.018], [10.335, 6.679, 8.656], [0.668, 2.096, 3.1], [5.873, 0.404, 0.53], [7.203, 5.763, 9.263], [4.538, 1.431, 3.324], [0.329, 0.078, 9.163], [10.865, 9.777, 4.04], [0.305, 8.353, 0.776], [6.13, 4.875, 3.976], [4.025, 5.956, 7.736], [8.92, 4.114, 6.337], [5.067, 8.953, 2.299], [8.611, 10.287, 6.707]], "O": [[7.708, 10.298, 0.624], [5.769, 4.859, 10.94], [6.414, 2.038, 10.331], [3.773, 7.979, 1.099], [8.826, 2.359, 1.462], [7.505, 0.785, 5.41], [3.709, 2.03, 10.61], [4.134, 10.924, 1.795], [2.794, 2.486, 2.877], [3.455, 5.756, 5.687], [6.571, 7.833, 9.195], [4.951, 3.169, 4.689], [0.582, 0.824, 1.441], [9.422, 5.721, 4.845], [8.306, 4.066, 10.179], [10.004, 1.602, 9.998], [1.066, 8.125, 4.693], [4.396, 7.859, 7.018], [2.123, 2.758, 5.934], [9.019, 8.966, 4.892], [5.708, 4.831, 8.133], [7.591, 4.875, 2.447], [6.339, 6.63, 5.102], [1.994, 10.296, 10.354], [10.466, 0.031, 7.206], [10.203, 9.756, 10.483], [6.777, 7.707, 2.014], [7.7, 2.898, 7.495], [7.668, 10.773, 8.592], [10.497, 2.968, 6.911], [0.661, 5.825, 7.195], [9.331, 10.974, 3.002], [3.897, 8.264, 3.912], [10.006, 5.239, 1.706], [1.162, 4.78, 3.924], [9.655, 8.17, 2.066], [3.591, 6.721, 9.666], [6.313, 10.24, 3.291], [8.566, 5.809, 7.541], [6.78, 9.155, 6.444], [0.996, 7.353, 9.989], [7.547, 3.548, 4.817], [9.908, 2.92, 3.944], [4.831, 2.042, 7.721], [9.263, 8.384, 7.794], [2.695, 4.884, 0.566], [1.442, 6.984, 1.918], [2.921, 4.411, 8.731], [6.292, 1.912, 2.263], [0.318, 4.727, 9.588], [0.702, 0.638, 4.706], [3.648, 10.393, 7.9], [1.543, 1.443, 8.058], [4.483, 0.478, 5.151], [4.373, 5.312, 2.984], [8.869, 6.946, 10.307], [0.77, 3.351, 1.349], [1.352, 9.522, 2.411], [4.92, 10.025, 10.159]], "Zn": [[1.086, 5.16, 1.988], [3.526, 0.488, 9.51], [2.245, 10.913, 1.309], [2.582, 2.915, 0.856], [6.022, 10.337, 5.176]]}}, "run_times": ["melt and quench on the learned potential PET-MAD-S 1.6 (with VASP's single points, to correct its pressure), 6 runs (100 atoms): 2,629 to 5,001 s each on 16 vCPUs (AMD EPYC, Intel Xeon).", "r²SCAN+rVV10 relaxation in VASP, 6 runs (100 atoms): 1,559 to 8,061 s each on 16 vCPUs (AMD EPYC, Intel Xeon).", "r²SCAN response to a field in VASP, 4 runs (100 atoms): 2,113 to 3,955 s each on 16 vCPUs (AMD EPYC, Intel Xeon).", "r²SCAN+rVV10 force constants in VASP, 4 runs (100 atoms): 1,784 to 2,455 s each on 16 vCPUs (AMD EPYC, Intel Xeon).", "r²SCAN+rVV10 elastic constants in VASP, 6 runs (100 atoms): 2,624 to 4,682 s each on 16 vCPUs (AMD EPYC, Intel Xeon).", "HSE06 levels in VASP, 4 runs (100 atoms): 330 to 494 s each on 16 vCPUs (AMD EPYC, Intel Xeon).", "r²SCAN optical spectrum in VASP, 4 runs (100 atoms): 1,228 to 2,088 s each on 16 vCPUs (AMD EPYC, Intel Xeon)."]}